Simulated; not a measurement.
{"formula": "Mg2NiH4", "space_group": "C2/c", "property": "Seebeck coefficient against doping and temperature", "of": {"carriers": "holes"}, "method": {"name": "Boltzmann equation at a constant relaxation time, on r²SCAN's bands with spin–orbit coupling", "program": "The DFT code and BoltzTraP2 26.3.1", "known_error": "In our only tests with gaps over 1 eV in r²SCAN, on three oxides and TiCoSb, whose gaps reach 2.2 eV, it fell short of all 14 measured coefficients, typically by a third."}, "notes": ["BoltzTraP2 interpolated the bands from 552 k-points that symmetry leaves distinct, and misses further points near the edges by about 2 meV.", "Each mass is that of one parabolic band with as many holes and the same conductivity or Seebeck coefficient.", "The values without an axis are for grains of all orientations side by side. In so low a symmetry the axes are the conductivity's principal ones, which are found anew at each doping and temperature.", "While one sign of carrier conducts, the coefficient depends on how the relaxation time changes with energy, and not on its length. The second set of values has scattering in proportion to the density of states, which in doped crystals missed measurements by more, nearly always falling short, and sometimes had the wrong sign.", "Doping only moves the Fermi level in the static crystal's bands, which is crude at 10²¹ per cm³. Phonon drag and polarons are left out, and whether the crystal can be so doped or so heated isn't calculated.", "The remaining notes are on the crystal's structure and ground state.", "The gap in r²SCAN is typically 20 to 30% too narrow, by our tests."], "caution": "Some of these results are doubtful; see the notes after them.", "values": {"net_doping_per_cm3": [1e+18, 1e+19, 1e+20, 1e+21], "seebeck_coefficient_microvolt_per_K": {"300 K": [683, 485, 290, 121], "600 K": [768, 570, 372, 181], "900 K": [807, 608, 410, 214]}, "seebeck_coefficient_with_scattering_by_density_of_states_microvolt_per_K": {"300 K": [616, 419, 230, 82], "600 K": [718, 520, 324, 143], "900 K": [768, 570, 372, 181]}, "seebeck_coefficient_by_axis_microvolt_per_K": {"best conducting": {"300 K": [686, 488, 294, 125], "600 K": [771, 572, 375, 182], "900 K": [807, 609, 410, 213]}, "second": {"300 K": [686, 488, 294, 125], "600 K": [768, 570, 372, 179], "900 K": [805, 606, 408, 211]}, "third": {"300 K": [676, 478, 282, 112], "600 K": [763, 565, 368, 180], "900 K": [808, 610, 412, 218]}}, "conductivity_over_relaxation_time_1e18_per_ohm_m_s": {"300 K": [0.019, 0.19, 1.9, 18], "600 K": [0.017, 0.17, 1.7, 16], "900 K": [0.015, 0.15, 1.5, 14]}, "conductivity_over_relaxation_time_by_axis_1e18_per_ohm_m_s": {"best conducting": {"300 K": [0.023, 0.23, 2.3, 22], "600 K": [0.021, 0.21, 2.1, 20], "900 K": [0.018, 0.18, 1.8, 17]}, "second": {"300 K": [0.018, 0.18, 1.8, 17], "600 K": [0.016, 0.16, 1.6, 15], "900 K": [0.014, 0.14, 1.4, 13]}, "third": {"300 K": [0.017, 0.17, 1.7, 14], "600 K": [0.014, 0.14, 1.4, 13], "900 K": [0.012, 0.12, 1.2, 11]}}, "undoped_seebeck_coefficient_microvolt_per_K": {"900 K": -422}, "undoped_seebeck_coefficient_with_scattering_by_density_of_states_microvolt_per_K": {"900 K": -897}, "undoped_seebeck_coefficient_by_axis_microvolt_per_K": {"best conducting": {"900 K": -645}, "second": {"900 K": -258}, "third": {"900 K": -291}}, "undoped_conductivity_over_relaxation_time_1e18_per_ohm_m_s": {"900 K": 0.00016}, "undoped_conductivity_over_relaxation_time_by_axis_1e18_per_ohm_m_s": {"best conducting": {"900 K": 0.00019}, "second": {"900 K": 0.00016}, "third": {"900 K": 0.00013}}, "undoped_carriers_of_each_sign_per_cm3": {"900 K": 3400000000000000.0}, "fermi_level_below_the_valence_band_top_eV": {"300 K": [-0.14, -0.08, -0.01, 0.08], "600 K": [-0.33, -0.22, -0.09, 0.05], "900 K": [-0.55, -0.38, -0.2, 0.0]}, "conductivity_mass_in_electron_masses": {"300 K": [1.4, 1.5, 1.5, 1.6], "600 K": [1.7, 1.7, 1.7, 1.8], "900 K": [1.9, 1.9, 1.9, 2.0]}, "seebeck_mass_in_electron_masses": {"300 K": [4.4, 4.4, 4.4, 4.6], "600 K": [4.2, 4.2, 4.2, 4.1], "900 K": [3.8, 3.8, 3.8, 3.6]}, "highest_power_factor_over_relaxation_time_1e10_W_per_m_K2_s": {"300 K": 26, "600 K": 52, "900 K": 64}, "doping_at_that_power_factor_per_cm3": {"300 K": 8e+20, "600 K": 1e+21, "900 K": 1e+21}, "seebeck_coefficient_at_that_power_factor_microvolt_per_K": {"300 K": 133, "600 K": 181, "900 K": 214}, "gap_of_these_bands_eV": 1.88}, "structure": {"cell": {"a": 14.259, "b": 6.349, "c": 6.426, "beta": 113.52}, "sites": [["Mg", "4e", 0, 0.025, 0.25], ["Mg", "4e", 0, 0.5275, 0.25], ["Mg", "8f", 0.236, 0.0129, 0.9207], ["Ni", "8f", 0.1202, 0.2301, 0.0822], ["H", "8f", 0.0116, 0.2921, 0.0554], ["H", "8f", 0.1235, 0.0106, 0.5771], ["H", "8f", 0.1385, 0.3146, 0.8776], ["H", "8f", 0.2093, 0.3059, 0.3025]], "relaxed_in": "r²SCAN", "starting_structure": "a calculated one from the Materials Project"}, "ground_state": {"method": "r²SCAN", "program": "dft", "energy_above_hull_meV_per_atom": 0, "magnetic_order": "none"}, "notes_on_the_results": {"notes": ["The bands have a gap of 1.88 eV, against a gap of 1.91 eV without spin–orbit coupling.", "Within 0.3 eV of their top, the valence bands have maxima at Γ (one valley), at a point near k = (0.18, 0.26, −0.22) (4 valleys, 0.01 eV lower), at Γ (one valley, 0.07 eV lower), at a point near k = (0, 0.5, 0.5) (2 valleys, 0.18 eV lower) and further off at other points. Here k is in the reciprocal axes of the conventional cell. Valleys with a barrier of under 15 meV between them count as one.", "The undoped values hang on the gap, and the coefficient above all on the assumption that electrons and holes have the same relaxation time. At 900 K they hold only for a perfect crystal, since a real one's defects can outnumber so few carriers. At 900 K the coefficient can be tens of μV/K off, since the sums count no state over 18 kT from the Fermi level. At 300 and 600 K the gap is too wide for the sums to give them.", "The highest power factor is sought among the dopings of 10¹⁷ to 10²¹ per cm³ that give the coefficient the carriers' own sign, and leave the Fermi level within 0.5 eV of the gap. At 600 and 900 K it is still rising at one of those limits."]}, "run_times": {"this_property": ["r²SCAN+SOC single point with band energies, 6 runs (28 atoms, 36 k-points): from 12 s (bands at 5 k-points) to 53 s (bands at 136 k-points) on 16 vCPUs (AMD EPYC), summing to 3.6 min.", "BoltzTraP2, band interpolation and Boltzmann transport (28 atoms, 14 bands, 552 irreducible k-points): 22 s on 4 vCPUs (Intel Xeon).", "BoltzTraP2, band interpolation and search for valleys (28 atoms, 14 bands, 552 irreducible k-points): 16 s on 4 vCPUs (Intel Xeon).", "Together these used 61 vCPU-minutes."]}}